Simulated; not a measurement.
{"formula": "Mn2O(PO4)", "space_group": "C2/c", "property": "altermagnetism and spin splitting", "method": {"name": "r²SCAN+U (U = 1.7 eV on Mn)", "program": "dft", "known_error": "Its classing of a given order agreed with a second analysis for all 137 antiferromagnets in our tests, so it is as sure as the calculated order and structure."}, "notes": ["These values belong to the calculated collinear order, which may well not be the real one, and another order would have others.", "The remaining notes are on the crystal's structure and ground state.", "In our tests on oxides of divalent Mn or Ni, the gap in r²SCAN with a U was mostly too narrow, by up to 1.8 eV.", "r²SCAN+U can choose the wrong magnetic order, or give one to a crystal that really has none."], "caution": "Some of these results are doubtful; see the notes after them.", "structure": {"cell": {"a": 8.055, "b": 7.564, "c": 7.064, "beta": 120.86}, "sites": [["Mn", "4a", 0, 0, 0], ["Mn", "4c", 0.25, 0.25, 0], ["P", "4e", 0, 0.369, 0.25], ["O", "4e", 0, 0.9008, 0.25], ["O", "8f", 0.0375, 0.2461, 0.0995], ["O", "8f", 0.1798, 0.4838, 0.3771]], "relaxed_in": "r²SCAN+U (U = 1.7 eV on Mn)", "starting_structure": "a calculated one from the Materials Project"}, "values": {"is_altermagnet": false, "largest_spin_moment_within_a_sphere_μB": 4.22, "best_other_order_less_best_altermagnet_meV_per_magnetic_atom": -0.2}, "ground_state": {"method": "r²SCAN+U", "program": "dft", "energy_above_hull_meV_per_atom": 21, "magnetic_order": "antiferromagnetic"}, "notes_on_the_results": {"notes": ["In the calculated order, spins are opposed in all of the Mn1–Mn2 pairs at 2.76 Å and in half of the Mn1–Mn1 pairs at 3.53 Å. An element's sites are numbered as they come in the structure. The real crystal's pattern can be another.", "It isn't an altermagnet, since a translation takes one spin's atoms to the other's, which makes the two spins' bands the same at every k-point. Of the orders that were searched, the best altermagnet lies within 1 meV per Mn of it, which is too close to rank.", "The remaining notes are on the crystal's structure and ground state.", "Another structure of this formula, one from the Materials Project in space group P-1, lies 20 meV per atom below the crystal.", "In rougher runs, whose k-points may differ, another magnetic order lies only 1.6 meV per Mn below the one that is given, and has a gap in r²SCAN+U that is about 0.3 eV wider.", "In its magnetic order, a distortion shifts atoms by up to 0.01 Å, which is averaged out in the structure that is given."]}}